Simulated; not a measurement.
{"formula": "MgGaRhO4", "space_group": "P4_122", "property": "phonon spectrum", "method": {"name": "harmonic phonons by finite displacements in r²SCAN", "program": "The DFT code for the forces and phonopy 4.13 for the interpolation, with our own scripts for the force constants and sums", "known_error": "In our tests of r²SCAN on insulators without moments, the highest optical frequency at Γ, without any longitudinal shift, was typically 1.3% from the measured one (91 crystals) and the entropy at 298 K 1.2% (62), with nine in ten within about 6 and 4%, but one soft polar mode was 30% too low."}, "notes": ["The force constants are from frozen waves at 6 distinct wavevectors, on a superlattice that is at least 11 Å across.", "The LO–TO splitting is from Born charges and ε∞ found by perturbation theory with r²SCAN.", "The optical frequencies at Γ are without the shift of the longitudinal modes.", "The sums over the modes are given whether or not the crystal survives to each temperature, and leave out anharmonicity and thermal expansion.", "An instability between the calculated wavevectors could be missed, as could a weak one to a uniform strain.", "The Debye temperature is that of a Debye spectrum with the same mean frequency, and can lie far from the usual one, which rests on the sound waves.", "The dispersion's lines are in the reciprocal axes of the conventional cell, and run from Γ up to the wave that doubles the primitive cell. A point with * is interpolated, which is least sure for the lowest branches, and can make a real mode imaginary. At ζ = 0 the longitudinal modes have their shift for that direction.", "The remaining notes are on the crystal's structure and ground state.", "In our tests on compounds of Rh, Ir, Pd, Pt or Au with oxygen or a halogen, the gap in r²SCAN was typically 30 to 50% narrower than HSE06's, which may itself be too wide."], "caution": "The crystal's structure or ground state is in some doubt; see the notes after the results.", "values": {"has_imaginary_modes": false, "highest_frequency_cm-1": 688, "optical_frequencies_at_gamma_cm-1": [124, 126, 140, 150, 161, 161, 163, 199, 199, 203, 210, 210, 214, 222, 230, 230, 238, 248, 268, 268, 278, 278, 286, 290, 290, 312, 312, 336, 349, 349, 354, 354, 356, 368, 368, 370, 381, 390, 435, 435, 438, 439, 457, 457, 459, 459, 463, 463, 468, 489, 489, 494, 494, 500, 506, 506, 506, 523, 537, 537, 538, 553, 553, 560, 562, 567, 569, 580, 583, 583, 588, 594, 597, 600, 600, 614, 614, 638, 653, 653, 658], "highest_longitudinal_frequency_at_gamma_cm-1": 688, "frequencies_at_zone_boundary_cm-1": {"Z": [77, 77, 78, 78, 126, 126, 154, 154, 158, 158, 178, 178, 205, 205, 228, 228, 234, 234, 236, 236, 238, 238, 272, 272, 275, 275, 308, 308, 317, 317, 344, 344, 349, 349, 353, 353, 361, 361, 391, 391, 412, 412, 437, 437, 454, 454, 456, 456, 465, 465, 478, 478, 487, 487, 493, 493, 497, 497, 512, 512, 537, 537, 543, 543, 548, 548, 560, 560, 578, 578, 582, 582, 587, 587, 596, 596, 600, 600, 641, 641, 650, 650, 665, 665], "X": [88, 91, 107, 112, 149, 150, 153, 156, 156, 170, 186, 187, 194, 200, 211, 214, 214, 221, 228, 230, 257, 260, 273, 283, 294, 299, 316, 322, 324, 330, 333, 334, 336, 341, 344, 354, 358, 364, 388, 396, 397, 422, 425, 427, 434, 439, 445, 453, 454, 476, 476, 479, 488, 492, 495, 501, 502, 510, 514, 517, 538, 539, 544, 544, 545, 551, 556, 561, 569, 575, 578, 581, 582, 590, 591, 592, 600, 604, 642, 643, 645, 659, 661, 676], "R": [95, 95, 96, 96, 145, 145, 148, 148, 154, 154, 191, 191, 205, 205, 211, 211, 229, 229, 236, 236, 250, 250, 273, 273, 308, 308, 310, 310, 321, 321, 339, 339, 344, 344, 356, 356, 369, 369, 379, 379, 400, 400, 426, 426, 433, 433, 450, 450, 457, 457, 471, 471, 499, 499, 504, 504, 509, 509, 515, 515, 537, 537, 545, 545, 546, 546, 553, 553, 576, 576, 580, 580, 586, 586, 590, 590, 604, 604, 638, 638, 657, 657, 671, 671], "M": [121, 125, 125, 128, 142, 143, 146, 146, 188, 198, 198, 204, 204, 204, 206, 216, 217, 225, 227, 227, 266, 269, 269, 276, 289, 295, 295, 303, 312, 319, 319, 336, 350, 355, 355, 360, 371, 390, 391, 391, 406, 406, 420, 420, 433, 435, 435, 462, 462, 466, 467, 472, 474, 496, 496, 499, 506, 506, 512, 517, 548, 553, 553, 553, 556, 559, 562, 562, 563, 569, 570, 570, 578, 587, 587, 595, 616, 616, 618, 619, 652, 653, 653, 662], "A": [140, 140, 140, 140, 141, 141, 148, 148, 170, 170, 172, 172, 190, 190, 198, 198, 244, 244, 257, 257, 258, 258, 269, 269, 309, 309, 310, 310, 321, 321, 328, 328, 339, 339, 341, 341, 374, 374, 382, 382, 410, 410, 431, 431, 433, 433, 448, 448, 450, 450, 483, 483, 489, 489, 495, 495, 509, 509, 520, 520, 544, 544, 548, 548, 560, 560, 563, 563, 567, 567, 573, 573, 582, 582, 586, 586, 618, 618, 625, 625, 655, 655, 656, 656]}, "dispersion_cm-1": {"(ζ, 0, 0)": {"ζ = 0": [0, 0, 0, 124, 126, 140, 150, 161, 162, 163, 199, 199, 203, 210, 213, 215, 222, 230, 231, 238, 248, 268, 268, 278, 286, 289, 290, 291, 313, 315, 336, 349, 354, 354, 354, 356, 368, 370, 370, 381, 390, 435, 438, 439, 444, 457, 457, 459, 459, 463, 468, 476, 489, 494, 494, 500, 506, 506, 506, 523, 537, 537, 538, 540, 553, 554, 560, 562, 567, 569, 580, 583, 584, 588, 594, 597, 600, 614, 614, 638, 651, 653, 658, 688], "ζ = 1/4*": [44, 56, 97, 118, 143, 147, 151, 157, 161, 167, 169, 185, 204, 212, 215, 215, 222, 229, 230, 236, 244, 260, 278, 281, 288, 292, 310, 311, 315, 317, 339, 341, 345, 345, 351, 353, 363, 363, 386, 390, 392, 429, 431, 433, 437, 448, 452, 455, 456, 469, 470, 486, 486, 488, 495, 501, 502, 509, 511, 519, 539, 539, 539, 543, 548, 555, 557, 564, 567, 570, 578, 583, 586, 588, 591, 596, 597, 610, 630, 639, 649, 655, 660, 683], "ζ = 1/2": [88, 91, 107, 112, 149, 150, 153, 156, 156, 170, 186, 187, 194, 200, 211, 214, 214, 221, 228, 230, 257, 260, 273, 283, 294, 299, 316, 322, 324, 330, 333, 334, 336, 341, 344, 354, 358, 364, 388, 396, 397, 422, 425, 427, 434, 439, 445, 453, 454, 476, 476, 479, 488, 492, 495, 501, 502, 510, 514, 517, 538, 539, 544, 544, 545, 551, 556, 561, 569, 575, 578, 581, 582, 590, 591, 592, 600, 604, 642, 643, 645, 659, 661, 676]}, "(ζ, ζ, 0)": {"ζ = 0": [0, 0, 0, 124, 126, 140, 150, 161, 162, 163, 199, 199, 203, 210, 213, 215, 222, 230, 231, 238, 248, 268, 268, 278, 286, 289, 290, 291, 313, 315, 336, 349, 354, 354, 354, 356, 368, 370, 370, 381, 390, 435, 438, 439, 444, 457, 457, 459, 459, 463, 468, 476, 489, 494, 494, 500, 506, 506, 506, 523, 537, 537, 538, 540, 553, 554, 560, 562, 567, 569, 580, 583, 584, 588, 594, 597, 600, 614, 614, 638, 651, 653, 658, 688], "ζ = 1/4*": [78, 80, 126, 138, 140, 144, 145, 153, 157, 174, 175, 185, 190, 200, 212, 218, 229, 231, 238, 242, 254, 256, 267, 271, 275, 310, 312, 315, 317, 319, 333, 338, 345, 348, 352, 354, 359, 368, 390, 396, 398, 422, 426, 431, 434, 448, 449, 450, 457, 467, 471, 473, 483, 492, 495, 498, 501, 511, 513, 516, 535, 543, 547, 548, 553, 556, 557, 559, 570, 574, 577, 580, 582, 584, 594, 595, 596, 620, 621, 643, 650, 654, 657, 674], "ζ = 1/2": [121, 125, 125, 128, 142, 143, 146, 146, 188, 198, 198, 204, 204, 204, 206, 216, 217, 225, 227, 227, 266, 269, 269, 276, 289, 295, 295, 303, 312, 319, 319, 336, 350, 355, 355, 360, 371, 390, 391, 391, 406, 406, 420, 420, 433, 435, 435, 462, 462, 466, 467, 472, 474, 496, 496, 499, 506, 506, 512, 517, 548, 553, 553, 553, 556, 559, 562, 562, 563, 569, 570, 570, 578, 587, 587, 595, 616, 616, 618, 619, 652, 653, 653, 662]}, "(0, 0, ζ)": {"ζ = 0": [0, 0, 0, 124, 126, 140, 150, 161, 161, 163, 199, 199, 210, 210, 213, 216, 222, 230, 230, 238, 248, 268, 270, 278, 278, 286, 290, 290, 313, 313, 336, 349, 349, 354, 354, 356, 368, 368, 370, 390, 390, 435, 435, 438, 456, 457, 459, 459, 463, 463, 468, 475, 489, 489, 494, 494, 500, 506, 506, 523, 537, 537, 538, 538, 553, 553, 560, 567, 569, 575, 580, 583, 583, 588, 594, 600, 600, 614, 614, 638, 653, 653, 658, 674], "ζ = 1/4*": [39, 40, 65, 109, 111, 146, 152, 159, 162, 167, 176, 192, 204, 217, 219, 223, 223, 229, 233, 235, 245, 257, 268, 269, 284, 284, 298, 299, 308, 329, 333, 342, 346, 352, 356, 358, 363, 364, 381, 392, 398, 425, 438, 438, 453, 456, 457, 459, 464, 465, 475, 475, 484, 484, 492, 496, 503, 503, 503, 519, 537, 537, 539, 540, 553, 553, 554, 566, 573, 578, 581, 582, 584, 590, 593, 596, 602, 604, 633, 639, 646, 657, 660, 671], "ζ = 1/2": [77, 77, 78, 78, 126, 126, 154, 154, 158, 158, 178, 178, 205, 205, 228, 228, 234, 234, 236, 236, 238, 238, 272, 272, 275, 275, 308, 308, 317, 317, 344, 344, 349, 349, 353, 353, 361, 361, 391, 391, 412, 412, 437, 437, 454, 454, 456, 456, 465, 465, 478, 478, 487, 487, 493, 493, 497, 497, 512, 512, 537, 537, 543, 543, 548, 548, 560, 560, 578, 578, 582, 582, 587, 587, 596, 596, 600, 600, 641, 641, 650, 650, 665, 665]}}, "density_of_states": {"bin_width_cm-1": 40, "percent_of_modes": [0, 1, 3, 6, 6, 8, 5, 5, 9, 5, 6, 8, 10, 9, 11, 3, 6, 0]}, "mean_frequency_cm-1": 398, "mean_frequency_by_element_cm-1": {"Mg": 337, "Ga": 236, "Rh": 267, "O": 487}, "debye_temperature_of_the_mean_frequency_K": 763, "widest_gap_cm-1": 12, "branch_groups": [{"branches": 60, "range_cm-1": [0, 523], "kinetic_energy_percent": {"O": 44, "Ga": 19, "Rh": 19, "Mg": 18}}, {"branches": 24, "range_cm-1": [535, 688], "kinetic_energy_percent": {"O": 90}}], "zero_point_energy_meV_per_atom": 74.0, "vibrational_free_energy_meV_per_atom": {"50 K": 74, "100 K": 73, "200 K": 67, "298 K": 55, "600 K": -18, "1000 K": -169}, "vibrational_entropy_J_per_K_mol_atoms": {"50 K": 0.5, "100 K": 2.7, "200 K": 9.0, "298 K": 15.4, "600 K": 30.0, "1000 K": 42.1}, "isochoric_heat_capacity_J_per_K_mol_atoms": {"50 K": 1.4, "100 K": 5.4, "200 K": 13.5, "298 K": 18.2, "600 K": 22.9, "1000 K": 24.2}, "isochoric_specific_heat_at_298_K_J_per_g_K": 0.488, "mean_on_site_force_constant_N_per_m": {"Mg": 182, "Ga": 275, "Rh": 553, "O": 238}, "rms_displacement_along_one_axis_at_298_K_Å": {"Mg": 0.07, "Ga": 0.062, "Rh": 0.052, "O": 0.068}, "rms_displacement_along_one_axis_at_0_K_Å": {"Mg": 0.049, "Ga": 0.035, "Rh": 0.029, "O": 0.05}, "rms_displacement_by_axis_at_298_K_Å": {"Mg": {"c": 0.071, "perpendicular to c": 0.07}, "Ga": {"c": 0.063, "perpendicular to c": 0.061}, "Rh": {"c": 0.052, "perpendicular to c": 0.052}, "O": {"c": 0.068, "perpendicular to c": 0.068}}}, "structure": {"cell": {"a": 5.971, "c": 8.437}, "sites": [["Mg", "4c", 0.2539, 0.2539, 0.375], ["Ga", "4a", 0, 0.2421, 0], ["Rh", "4b", 0.5, 0.2419, 0], ["O", "8d", 0.0144, 0.2426, 0.7632], ["O", "8d", 0.2429, 0.47, 0.992]], "relaxed_in": "r²SCAN", "starting_structure": "a calculated one from the Open Quantum Materials Database"}, "ground_state": {"method": "r²SCAN", "program": "dft", "energy_above_hull_meV_per_atom": 9, "magnetic_order": "none"}, "notes_on_the_results": {"notes": ["The zone's boundary is listed only where a wave doubles the cell. The softest mode there has 39% of its kinetic energy on Rh, 29% on Ga and 24% on O, and moves the atoms mostly perpendicular to c.", "The remaining notes are on the crystal's structure and ground state.", "The crystal lies 9 meV per atom above another structure of this formula, one from OQMD in space group P4_122 too but with its atoms arranged differently."]}, "run_times": {"this_property": ["r²SCAN single point (28 atoms, 128 k-points): 81 s on 4 vCPUs (Intel Xeon).", "r²SCAN single point, 100 runs: from 28 s (28 atoms, 128 k-points) to 2.5 min (56 atoms, 64 k-points) on 16 vCPUs, summing to 2.0 h.", "r²SCAN DFPT permittivity and Born charges with their ground state (28 atoms, 64 k-points, further k-points of its own for the field's response): 43 s on 16 vCPUs (Intel Xeon).", "phonopy, phonon spectrum and thermal properties from given force constants (28 atoms): 4 s on 4 vCPUs (AMD EPYC).", "phonopy, phonon density of states from given force constants (28 atoms): 3 s on 4 vCPUs (AMD EPYC).", "phonopy, phonon dispersion from given force constants (28 atoms): 2 s on 4 vCPUs (AMD EPYC).", "Together these used 32 vCPU-hours."]}}